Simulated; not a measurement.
{"formula": "Ba2Cu2Te2S", "space_group": "C2/m", "property": "infrared spectrum", "method": {"name": "r²SCAN+rVV10, from the harmonic vibrations at Γ and the Born charges, with the response to a field in r²SCAN", "program": "dft", "known_error": "In our tests of r²SCAN on 200 measured infrared and Raman lines of 41 crystals, half of the frequencies were within 1.6% and nine in ten within 7%, soft ones worst, but no intensity was compared with a measurement."}, "notes": ["By symmetry, the optical modes are 6Ag + 3Bg, seen in Raman spectra alone; and 3Au + 6Bu, seen in infrared spectra alone.", "Only a few kinds of bond are examined in naming a mode's motion, so it may also stretch others.", "The lines are at their harmonic, transverse frequencies. Stability away from Γ wasn't calculated. Intensities are areas, averaged over directions and for a mole of the formula as it's written. A relative one has the largest as 100, and is null where symmetry forbids the line. Brackets give the direction of the field that is absorbed. Only the main shares of the kinetic energy are given.", "The values leave out spin–orbit coupling.", "The remaining notes are on the crystal's structure and ground state.", "r²SCAN+rVV10 puts Cu's and Ag's filled d levels too high, so such a compound's gap is typically 0.6 to 1.1 eV too narrow, and can close.", "With spin–orbit coupling a gap in r²SCAN+rVV10 is usually too narrow, so it needn't be nearer the real one than the gap without."], "caution": "Some of these results are doubtful; see the notes after them.", "structure": {"cell": {"a": 12.749, "b": 4.339, "c": 8.032, "beta": 121.05}, "sites": [["Ba", "4i", 0.4572, 0, 0.7068], ["Cu", "4i", 0.2044, 0, 0.0657], ["Te", "4i", 0.1868, 0, 0.7189], ["S", "2a", 0, 0, 0]], "relaxed_in": "r²SCAN+rVV10", "starting_structure": "a calculated one from the Alexandria database"}, "values": {"infrared_active_lines": 9, "strongest_line_cm-1": 217, "its_intensity_km_per_mol": 278, "total_intensity_km_per_mol": 1364, "highest_polar_longitudinal_frequency_cm-1": 278, "lines": [{"frequency_cm-1": 37, "symmetry": "Bg", "relative_intensity": null, "raman_active": true, "kinetic_energy": "Cu 55%, Te 45%"}, {"frequency_cm-1": 55, "symmetry": "Ag", "relative_intensity": null, "raman_active": true, "kinetic_energy": "Ba 62%, Te 31%"}, {"frequency_cm-1": 64, "symmetry": "Bu (⊥ b)", "relative_intensity": 21, "raman_active": false, "kinetic_energy": "Ba 45%, Cu 34%, Te 18%"}, {"frequency_cm-1": 68, "symmetry": "Au (∥ b)", "relative_intensity": 11, "raman_active": false, "kinetic_energy": "Ba 49%, Cu 32%, Te 15%"}, {"frequency_cm-1": 77, "symmetry": "Bg", "relative_intensity": null, "raman_active": true, "kinetic_energy": "Ba 99%"}, {"frequency_cm-1": 80, "symmetry": "Bu (⊥ b)", "relative_intensity": 20, "raman_active": false, "kinetic_energy": "Cu 51%, Ba 37%"}, {"frequency_cm-1": 85, "symmetry": "Ag", "relative_intensity": null, "raman_active": true, "kinetic_energy": "Cu 77%"}, {"frequency_cm-1": 97, "symmetry": "Ag", "relative_intensity": null, "raman_active": true, "kinetic_energy": "Ba 45%, Te 28%, Cu 27%"}, {"frequency_cm-1": 106, "symmetry": "Bu (⊥ b)", "relative_intensity": 75, "raman_active": false, "kinetic_energy": "Te 59%, Ba 31%"}, {"frequency_cm-1": 114, "symmetry": "Au (∥ b)", "relative_intensity": 62, "raman_active": false, "kinetic_energy": "Cu 49%, Te 47%", "motion": "stretches Cu–Te"}, {"frequency_cm-1": 119, "symmetry": "Ag", "relative_intensity": null, "raman_active": true, "kinetic_energy": "Cu 56%, Ba 31%"}, {"frequency_cm-1": 123, "symmetry": "Ag", "relative_intensity": null, "raman_active": true, "kinetic_energy": "Ba 49%, Te 44%"}, {"frequency_cm-1": 124, "symmetry": "Bg", "relative_intensity": null, "raman_active": true, "kinetic_energy": "Te 54%, Cu 45%", "motion": "stretches Cu–Te"}, {"frequency_cm-1": 130, "symmetry": "Bu (⊥ b)", "relative_intensity": 43, "raman_active": false, "kinetic_energy": "Cu 62%, Te 36%", "motion": "stretches Cu–Te"}, {"frequency_cm-1": 136, "symmetry": "Ag", "relative_intensity": null, "raman_active": true, "kinetic_energy": "Te 73%, Cu 27%", "motion": "stretches Cu–Te"}, {"frequency_cm-1": 217, "symmetry": "Au (∥ b)", "relative_intensity": 100, "raman_active": false, "kinetic_energy": "S 91%", "motion": "bends Cu₂S groups"}, {"frequency_cm-1": 226, "symmetry": "Bu (⊥ b)", "relative_intensity": 74, "raman_active": false, "kinetic_energy": "S 92%", "motion": "bends Cu₂S groups"}, {"frequency_cm-1": 260, "symmetry": "Bu (⊥ b)", "relative_intensity": 87, "raman_active": false, "kinetic_energy": "S 91%", "motion": "stretches Cu–S antisymmetrically"}]}, "ground_state": {"method": "r²SCAN+rVV10", "program": "dft", "energy_above_hull_meV_per_atom": 31, "magnetic_order": "none"}, "notes_on_the_results": {"notes": ["The second strongest line, at 260 cm⁻¹, is 87% as strong as the strongest, so a small error could make them change places.", "The Born charges, as means over directions and each element's atoms, are 2.91 for Ba, 0.86 for Cu, −2.44 for Te and −2.67 for S."]}, "run_times": {"this_property": ["r²SCAN+rVV10 finite-difference Γ-point phonons with their ground state (7 atoms, 135 k-points): 83 s on 16 vCPUs (Intel Xeon).", "r²SCAN DFPT permittivity and Born charges with their ground state (7 atoms, 135 k-points, further k-points of its own for the field's response): 47 s on 16 vCPUs (AMD EPYC).", "Together these used 35 vCPU-minutes."]}}